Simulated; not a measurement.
{"formula": "K2Pt(CN)6", "space_group": "P-31m", "property": "band gap under pressure", "method": {"name": "r²SCAN, from cells of slightly less and more volume with the shape and atoms relaxed, at 0 K", "program": "dft", "known_error": "In our tests of r²SCAN on nine mostly stiff crystals without moments, the gap's dE/d ln V was on average 1.0 eV from the measured one and its dE/dP 7 meV per GPa, though a soft crystal's error per GPa can be many times that."}, "notes": ["The slopes leave out spin–orbit coupling, which can change them.", "The remaining notes are on the crystal's structure and ground state.", "The gap in r²SCAN is typically 20 to 30% too narrow, by our tests."], "values": {"gap_slope_with_pressure_meV_per_GPa": 76.8, "gap_slope_with_log_volume_eV": -1.21, "least_direct_gap_slope_with_log_volume_eV": -1.21, "hydrostatic_bulk_modulus_GPa": 15.7}, "structure": {"cell": {"a": 7.427, "c": 6.701}, "sites": [["K", "2c", "1/3", "2/3", 0], ["Pt", "1b", 0, 0, 0.5], ["C", "6k", 0.2204, 0, 0.3256], ["N", "6k", 0.3457, 0, 0.2233]], "relaxed_in": "r²SCAN", "starting_structure": "a measured one from the Crystallography Open Database"}, "ground_state": {"method": "r²SCAN", "program": "dft", "energy_above_hull_meV_per_atom": 193, "band_gap_eV": 6.06, "band_gap_with_spin_orbit_eV": 5.97, "magnetic_order": "none"}, "notes_on_the_results": {"notes": ["With 2% less and more volume (steps of 0.02 in ln V), and the shape and atoms relaxed, the pressure changes by +0.33 and −0.30 GPa, which is a bulk modulus of 15.7 GPa. Each 1% of volume changes a by 0.45% and c by 0.09%.", "The r²SCAN gap changes by +25 meV when squeezed and by −24 meV when stretched, so dE/d ln V is −1.21 eV and dE/dP is 76.8 meV per GPa.", "The gap stays direct, so the least direct gap has nearly the same slope."]}, "run_times": {"this_property": ["r²SCAN relaxation in a fixed cell, 7 runs (15 atoms, 150 k-points): from 5 s (2 steps) to 12 s (5 steps) on 16 vCPUs (AMD EPYC), summing to 62 s.", "r²SCAN single point with band energies, 3 runs (15 atoms, 36 k-points, bands at 25 k-points): 10 to 13 s each on 4 vCPUs (AMD EPYC), summing to 34 s.", "Together these used 19 vCPU-minutes."]}}